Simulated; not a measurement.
{"formula": "Cs2SrMgF6", "space_group": "P4/mmm", "property": "refractive index and optical absorption", "method": {"name": "r²SCAN by independent particles, moved to HSE06's gap, without excitons, local fields, phonons or spin–orbit coupling", "program": "dft", "known_error": "In our tests on 54 crystals with direct gaps over 1.2 eV, it missed the refractive index measured below the gap by 3% on average, while Abbe numbers were about a quarter too high, and absorption near the edge was often only half the measured."}, "notes": ["The onsets rest on HSE06's gap, which is too narrow in such halides, and leave out excitons, which lower a real edge and so take back part of that error. In our tests on five, that gap lay from 1.5 eV under the measured edge of absorption to 0.3 above it.", "The remaining notes are on the crystal's structure and ground state.", "The gap of a halide in r²SCAN is typically 25 to 35% too narrow, by our tests."], "structure": {"cell": {"a": 4.571, "c": 8.759}, "sites": [["Cs", "2g", 0, 0, 0.2659], ["Sr", "1c", 0.5, 0.5, 0], ["Mg", "1d", 0.5, 0.5, 0.5], ["F", "2e", 0, 0.5, 0.5], ["F", "2f", 0, 0.5, 0], ["F", "2h", 0.5, 0.5, 0.2817]], "relaxed_in": "r²SCAN", "starting_structure": "a calculated one from the Alexandria database"}, "values": {"refractive_index_at_long_wavelengths": 1.5, "electronic_permittivity": 2.24, "refractive_index_at_589_nm": 1.51, "refractive_index_at_589_nm_by_polarisation": {"across c": 1.51, "along c": 1.5}, "birefringence_at_long_wavelengths": 0.006, "birefringence_at_589_nm": 0.007, "abbe_number": 90, "onset_of_direct_absorption_at_1_per_μm_eV": 8.68, "onset_above_band_gap_eV": 0.08, "onset_of_direct_absorption_at_10_per_μm_eV": 9.4, "direct_absorption_at_589_nm_per_μm": 0, "efficiency_of_an_ideal_solar_cell_0.5_μm_thick_by_direct_absorption_percent": 0.0}, "ground_state": {"method": "r²SCAN", "program": "dft", "energy_above_hull_meV_per_atom": 76, "magnetic_order": "none"}, "notes_on_the_results": {"notes": ["Every transition is moved up by 1.17 eV, which makes the least direct gap 8.66 eV, as in HSE06. The band gap in HSE06 is 8.60 eV, and without phonons nothing is absorbed between the two.", "The transition across r²SCAN's least direct gap, at Γ, is allowed: its Kane energy 2|p|²/m is 5.47 eV, as a mean over polarisations (5.1 across c and 6.1 along c). That is summed over the 3 transitions within about 0.03 eV of the lowest.", "The polarisations' onsets lie close together: their spread, from where one reaches 1 per μm to where all do, is 0.01 eV.", "Up to 16 eV, the mean ε₂, smoothed by 0.1 eV, has peaks of 3.0 at 11.8 eV and 5.0 at 15.4 eV."]}, "run_times": {"this_property": ["HSE06 single point with band energies (10 atoms, 32 k-points, bands at 2 k-points): 8 s on 16 vCPUs (Intel Xeon).", "r²SCAN single point with independent-particle optics (10 atoms, 100 k-points, 50-point k-mesh for the optics, 87 bands, k·p interpolation between the k-points): 49 s on 4 vCPUs (Intel Xeon).", "r²SCAN single point with independent-particle optics (10 atoms, 100 k-points, 1 k-point for the optics, 32 empty bands): 15 s on 4 vCPUs (Intel Xeon).", "Together these used 6.4 vCPU-minutes."]}}